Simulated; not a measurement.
{"formula": "Mg2Cd2TeSe3", "space_group": "C2", "property": "a calculation that gave no result", "of": {"calculation": "a switching path"}, "method": {"name": "a switching path, for the crystal as relaxed in r²SCAN+rVV10", "program": "The DFT code for the ground state"}, "notes": ["The remaining notes are on the crystal's structure and ground state.", "The gap in r²SCAN+rVV10 is typically 20 to 30% too narrow, by our tests.", "With spin–orbit coupling a gap in r²SCAN+rVV10 is usually too narrow, so it needn't be nearer the real one than the gap without."], "structure": {"cell": {"a": 13.672, "b": 6.128, "c": 6.129, "beta": 116.44}, "sites": [["Mg", "4c", 0.132, 0, 0.3975], ["Cd", "4c", 0.128, 0.4753, 0.8691], ["Te", "2a", 0, 0.7496, 0], ["Se", "2b", 0, 0.2245, 0.5], ["Se", "4c", 0.25, 0.2359, 0.2595]], "relaxed_in": "r²SCAN+rVV10", "starting_structure": "a calculated one from the Open Quantum Materials Database"}, "ground_state": {"method": "r²SCAN+rVV10", "program": "dft", "energy_above_hull_meV_per_atom": 49, "magnetic_order": "none"}, "notes_on_the_results": {"notes": ["The polarisation would be the change from a reference, a non-polar structure halfway to the reversed crystal, and each one that DFT was given couldn't be relaxed, or changed too far as it relaxed. The search found only far references, which take a large shear, or a shift of over 1.2 Å for some atom or 0.56 Å as a root mean square. A real crystal may well not switch by so long a route. Of five far references that were found, DFT was given only the one that a learned potential, PET-OMat, chose after relaxing each itself. No value here is the potential's."]}, "run_times": {"this_calculation": ["The learned potential PET-OMat, screening of polarisation-switching paths (8 atoms, 5 paths): 22 s on 4 vCPUs (AMD EPYC).", "r²SCAN+rVV10 relaxation (8 atoms, 36 k-points, 15 steps): 34 s on 4 vCPUs (AMD EPYC).", "r²SCAN+rVV10 relaxation (8 atoms, 192 k-points, 5 steps): 16 s on 16 vCPUs (AMD EPYC).", "r²SCAN+rVV10 single point (8 atoms, 432 k-points): 35 s on 4 vCPUs (Intel Xeon).", "Together these used 10 vCPU-minutes."]}}